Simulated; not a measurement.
{"formula": "GdNiO3", "space_group": "Pnma", "property": "electric field gradients and quadrupole couplings", "method": {"name": "r²SCAN+U (U = 2.4 eV on Ni)", "program": "dft", "known_error": "In our tests on 74 crystals, none a known magnet or with a U, 83 quadrupole couplings lay typically 10% from the measured ones, but small ones can be far off, and in four salts with nearly degenerate d orbitals Fe's Mössbauer splittings were mostly 1.6 to 3 times too large."}, "notes": ["The gradients are for atoms at rest. Vzz is the tensor's principal value of largest size. A coupling is the size of eQVzz/h, for the isotope's tabulated quadrupole moment Q (Stone, IAEA, INDC(NDS)-0833, 2021). A site's number counts its element's sites in the structure's order.", "Spin–orbit coupling is left out, which can move the gradients at and beside Gd. In our tests it moved some heavy elements' by next to nothing, and Bi's in Bi₂Se₃ by over half.", "The gradient at Gd is less sure than the known error says: in our tests on three metals, Gd's was 0.4 to 1.6 times the measured one.", "The gradients are those of the magnetic state, whose order, uneven filling of the orbitals or slight distortion can give a site a gradient or an asymmetry that the structure's symmetry forbids. Where it makes a site's atoms differ, the largest is given. An NQR line leaves out the hyperfine field of that order, which would split it.", "The remaining notes are on the crystal's structure and ground state.", "r²SCAN+U can choose the wrong magnetic order, or give one to a crystal that really has none."], "caution": "Some of these results are doubtful; see the notes after them.", "structure": {"cell": {"a": 5.499, "b": 7.503, "c": 5.261}, "sites": [["Gd", "4c", 0.0644, 0.25, 0.4843], ["Ni", "4a", 0, 0, 0], ["O", "4c", 0.4779, 0.25, 0.5903], ["O", "8d", 0.2014, 0.5468, 0.702]], "relaxed_in": "r²SCAN+U (U = 2.4 eV on Ni)", "starting_structure": "a calculated one from the Materials Project"}, "values": {"sites": {"Gd": {"Vzz_1e21_V_per_m2": -12.1, "asymmetry": 0.26, "isotope": "155Gd", "quadrupole_coupling_size_MHz": 371, "highest_NQR_line_MHz": 188}, "Ni": {"Vzz_1e21_V_per_m2": null}, "O1": {"Vzz_1e21_V_per_m2": 11.5, "asymmetry": 0.16, "Vzz_axis": "along b", "isotope": "17O", "quadrupole_coupling_size_MHz": 7.13, "highest_NQR_line_MHz": 2.13}, "O2": {"Vzz_1e21_V_per_m2": 11.4, "asymmetry": 0.03, "Vzz_axis": "at 14° to its shortest bond (to Ni)", "isotope": "17O", "quadrupole_coupling_size_MHz": 7.03, "highest_NQR_line_MHz": 2.11}}}, "ground_state": {"method": "r²SCAN+U", "program": "dft", "energy_above_hull_meV_per_atom": 0, "magnetic_order": "ferromagnetic", "kind_of_order_is_decided_in_this_method": false}, "notes_on_the_results": {"notes": ["In 10²¹ V/m², Vzz comes out as −0.69 (asymmetry 0.68) at Ni. That isn't given as a value, since it changes much with the k-points.", "By Löwdin's projections, O1's p orbital along the axis of Vzz holds 1.51 electrons, and the two across it 1.74 each on average; O2's p orbital along the axis of Vzz holds 1.51 electrons, and the two across it 1.75 each on average. These counts move charge from anions to cations, so they compare only between sites with like neighbours, and to about 0.03 electron. They can explain a change of tens of percent in a gradient, but no smaller one.", "At Gd, a coarser mesh of k-points may change the gradient by up to a quarter, or by 0.04 × 10²¹ V/m² where it is small.", "The remaining notes are on the crystal's structure and ground state.", "Learned potentials relaxed some other structures of this formula and put them higher, and DFT didn't calculate them, so one may still be lower.", "The magnetic order is undecided, since the lowest states are too close to rank with confidence.", "The electrons with a U may settle in several states, and this is the lowest that a search found in this cell.", "The crystal comes out as a metal with its U, which suits insulators: a U favours moments, and an order of charges or orbitals that would open a gap can be missed."]}, "run_times": {"this_property": ["r²SCAN+U single point with electric field gradients, 2 runs (20 atoms, spin-polarised): 69 s (420 k-points) and 2.5 min (840 k-points) on 16 vCPUs.", "r²SCAN+U single point (20 atoms, 400 k-points, spin-polarised): 80 s on 16 vCPUs (AMD EPYC).", "Together these used 79 vCPU-minutes."]}}